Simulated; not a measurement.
{"formula": "Ba2AgSn", "space_group": "P2_1/m", "property": "Mössbauer parameters", "of": {"nucleus": "119Sn"}, "method": {"name": "r²SCAN", "program": "dft", "known_error": "In our tests its isomer shifts missed 27 measured ones by 0.12 mm/s on average, and its splittings were typically a quarter off, and too large for tin(II)."}, "notes": ["The parameters are for atoms at rest. Velocities are for the γ ray of 23.87 keV. The splitting has the sign of eQVzz, for the excited level's tabulated quadrupole moment Q of −132 mb (Stone, IAEA, INDC(NDS)-0833, 2021).", "The isomer shift is against CaSnO₃ or SnO₂, from the density at the nucleus by a straight line that is fitted to the measured shifts of 27 sites. How well it ranks similar crystals hasn't been tested.", "Spin–orbit coupling is left out, which can move the gradients at and beside Sn. In our tests it moved some heavy elements' by next to nothing, and Bi's in Bi₂Se₃ by over half."], "values": {"sites": {"Sn": {"isomer_shift_mm_per_s": 1.96, "quadrupole_splitting_mm_per_s": 0.66, "Vzz_1e21_V_per_m2": -7.82, "asymmetry": 0.31, "Vzz_axis": "at 89° to its shortest bond (to Ag)"}}}, "structure": {"cell": {"a": 6.791, "b": 5.04, "c": 9.679, "beta": 110.58}, "sites": [["Ba", "2e", 0.2063, 0.25, 0.4264], ["Ba", "2e", 0.7118, 0.25, 0.9345], ["Ag", "2e", 0.1787, 0.25, 0.7763], ["Sn", "2e", 0.6404, 0.25, 0.2835]], "relaxed_in": "r²SCAN", "starting_structure": "a calculated one from the Alexandria database"}, "ground_state": {"method": "r²SCAN", "program": "dft", "energy_above_hull_meV_per_atom": 79, "magnetic_order": "none"}, "notes_on_the_results": {"notes": ["By Löwdin's projections, Sn's valence shell holds 1.44 s and 3.28 p electrons, of which the p orbital along the axis of Vzz holds 1.14 electrons, and the two across it 1.07 each on average. These counts move charge from anions to cations, so they compare only between sites with like neighbours, and to about 0.03 electron. In our tests an imbalance of under 0.2 electron followed the gradient poorly. In a few test crystals an s electron was worth about +3.6 mm/s of shift, and a p electron −0.4."]}, "run_times": {"this_property": ["r²SCAN single point with electric field gradients, 2 runs (8 atoms): 26 s (630 k-points) and 45 s (1,296 k-points) on 16 vCPUs (Intel Xeon).", "r²SCAN single point (8 atoms, 270 k-points): 17 s on 16 vCPUs (Intel Xeon).", "Together these used 23 vCPU-minutes."]}}